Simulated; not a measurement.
{"formula": "Sr2P7I", "space_group": "P2_13", "property": "infrared spectrum", "method": {"name": "r²SCAN+rVV10, from the harmonic vibrations at Γ and the Born charges, with the response to a field in r²SCAN", "program": "dft", "known_error": "In our tests of r²SCAN on 200 measured infrared and Raman lines of 41 crystals, half of the frequencies were within 1.6% and nine in ten within 7%, soft ones worst, but no intensity was compared with a measurement."}, "notes": ["By symmetry, the optical modes are 10A + 10E, seen in Raman spectra alone; and 29T, seen in both Raman and infrared spectra.", "Only a few kinds of bond are examined in naming a mode's motion, so it may also stretch others.", "The lines are at their harmonic, transverse frequencies. Stability away from Γ wasn't calculated. Intensities are areas, averaged over directions and for a mole of the formula as it's written. A relative one has the largest as 100, and is null where symmetry forbids the line. Only the main shares of the kinetic energy are given.", "The values leave out spin–orbit coupling.", "The remaining notes are on the crystal's structure and ground state.", "The gap in r²SCAN+rVV10 is typically 20 to 30% too narrow, by our tests."], "caution": "Some of these results are doubtful; see the notes after them.", "values": {"infrared_active_lines": 29, "strongest_line_cm-1": 131, "its_intensity_km_per_mol": 236, "total_intensity_km_per_mol": 1041, "highest_polar_longitudinal_frequency_cm-1": 465, "lines": [{"frequency_cm-1": 46, "symmetry": "E", "relative_intensity": null, "raman_active": true, "kinetic_energy": "I 48%, Sr 41%"}, {"frequency_cm-1": 58, "symmetry": "T", "relative_intensity": 4, "raman_active": true, "kinetic_energy": "I 71%, Sr 18%"}, {"frequency_cm-1": 59, "symmetry": "T", "relative_intensity": 0, "raman_active": true, "kinetic_energy": "I 65%, Sr 27%"}, {"frequency_cm-1": 65, "symmetry": "A", "relative_intensity": null, "raman_active": true, "kinetic_energy": "Sr 40%, I 31%, P 29%"}, {"frequency_cm-1": 65, "symmetry": "T", "relative_intensity": 47, "raman_active": true, "kinetic_energy": "Sr 59%, I 28%"}, {"frequency_cm-1": 65, "symmetry": "E", "relative_intensity": null, "raman_active": true, "kinetic_energy": "Sr 49%, I 40%"}, {"frequency_cm-1": 73, "symmetry": "A", "relative_intensity": null, "raman_active": true, "kinetic_energy": "P 63%, Sr 37%"}, {"frequency_cm-1": 75, "symmetry": "T", "relative_intensity": 2, "raman_active": true, "kinetic_energy": "Sr 77%"}, {"frequency_cm-1": 78, "symmetry": "T", "relative_intensity": 12, "raman_active": true, "kinetic_energy": "Sr 46%, I 29%, P 24%"}, {"frequency_cm-1": 81, "symmetry": "E", "relative_intensity": null, "raman_active": true, "kinetic_energy": "Sr 64%, P 26%"}, {"frequency_cm-1": 90, "symmetry": "T", "relative_intensity": 48, "raman_active": true, "kinetic_energy": "Sr 50%, I 29%, P 20%"}, {"frequency_cm-1": 96, "symmetry": "A", "relative_intensity": null, "raman_active": true, "kinetic_energy": "I 56%, Sr 35%"}, {"frequency_cm-1": 102, "symmetry": "T", "relative_intensity": 0, "raman_active": true, "kinetic_energy": "P 83%, Sr 15%", "motion": "turns P₇ groups"}, {"frequency_cm-1": 106, "symmetry": "T", "relative_intensity": 0, "raman_active": true, "kinetic_energy": "Sr 64%, I 18%, P 17%"}, {"frequency_cm-1": 110, "symmetry": "A", "relative_intensity": null, "raman_active": true, "kinetic_energy": "Sr 51%, P 37%"}, {"frequency_cm-1": 111, "symmetry": "T", "relative_intensity": 0, "raman_active": true, "kinetic_energy": "P 94%", "motion": "turns P₇ groups"}, {"frequency_cm-1": 112, "symmetry": "E", "relative_intensity": null, "raman_active": true, "kinetic_energy": "P 96%", "motion": "turns P₇ groups"}, {"frequency_cm-1": 115, "symmetry": "T", "relative_intensity": 11, "raman_active": true, "kinetic_energy": "P 59%, Sr 40%"}, {"frequency_cm-1": 123, "symmetry": "T", "relative_intensity": 1, "raman_active": true, "kinetic_energy": "P 57%, Sr 37%"}, {"frequency_cm-1": 131, "symmetry": "E", "relative_intensity": null, "raman_active": true, "kinetic_energy": "P 61%, Sr 37%"}, {"frequency_cm-1": 131, "symmetry": "T", "relative_intensity": 100, "raman_active": true, "kinetic_energy": "P 54%, Sr 43%"}, {"frequency_cm-1": 133, "symmetry": "T", "relative_intensity": 85, "raman_active": true, "kinetic_energy": "Sr 55%, P 40%"}, {"frequency_cm-1": 157, "symmetry": "T", "relative_intensity": 7, "raman_active": true, "kinetic_energy": "P 81%, Sr 18%", "motion": "turns P₇ groups"}, {"frequency_cm-1": 174, "symmetry": "A", "relative_intensity": null, "raman_active": true, "kinetic_energy": "P 66%, Sr 33%", "motion": "turns P₇ groups"}, {"frequency_cm-1": 229, "symmetry": "A", "relative_intensity": null, "raman_active": true, "kinetic_energy": "P 100%", "motion": "bends P₇ groups"}, {"frequency_cm-1": 230, "symmetry": "T", "relative_intensity": 0, "raman_active": true, "kinetic_energy": "P 100%", "motion": "bends P₇ groups"}, {"frequency_cm-1": 236, "symmetry": "E", "relative_intensity": null, "raman_active": true, "kinetic_energy": "P 97%", "motion": "bends P₇ groups"}, {"frequency_cm-1": 236, "symmetry": "T", "relative_intensity": 5, "raman_active": true, "kinetic_energy": "P 98%", "motion": "bends P₇ groups"}, {"frequency_cm-1": 239, "symmetry": "T", "relative_intensity": 33, "raman_active": true, "kinetic_energy": "P 93%", "motion": "bends P₇ groups"}, {"frequency_cm-1": 283, "symmetry": "T", "relative_intensity": 0, "raman_active": true, "kinetic_energy": "P 100%", "motion": "bends P₇ groups"}, {"frequency_cm-1": 285, "symmetry": "E", "relative_intensity": null, "raman_active": true, "kinetic_energy": "P 99%", "motion": "bends P₇ groups"}, {"frequency_cm-1": 289, "symmetry": "T", "relative_intensity": 0, "raman_active": true, "kinetic_energy": "P 99%", "motion": "bends P₇ groups"}, {"frequency_cm-1": 317, "symmetry": "T", "relative_intensity": 4, "raman_active": true, "kinetic_energy": "P 99%", "motion": "stretches P–P"}, {"frequency_cm-1": 318, "symmetry": "T", "relative_intensity": 0, "raman_active": true, "kinetic_energy": "P 99%", "motion": "stretches P–P"}, {"frequency_cm-1": 320, "symmetry": "E", "relative_intensity": null, "raman_active": true, "kinetic_energy": "P 99%", "motion": "stretches P–P"}, {"frequency_cm-1": 336, "symmetry": "T", "relative_intensity": 3, "raman_active": true, "kinetic_energy": "P 99%", "motion": "bends P₇ groups"}, {"frequency_cm-1": 340, "symmetry": "A", "relative_intensity": null, "raman_active": true, "kinetic_energy": "P 97%", "motion": "bends P₇ groups"}, {"frequency_cm-1": 421, "symmetry": "T", "relative_intensity": 5, "raman_active": true, "kinetic_energy": "P 100%", "motion": "stretches P–P symmetrically"}, {"frequency_cm-1": 423, "symmetry": "A", "relative_intensity": null, "raman_active": true, "kinetic_energy": "P 100%", "motion": "stretches P–P"}, {"frequency_cm-1": 428, "symmetry": "A", "relative_intensity": null, "raman_active": true, "kinetic_energy": "P 100%", "motion": "stretches P–P"}, {"frequency_cm-1": 428, "symmetry": "T", "relative_intensity": 0, "raman_active": true, "kinetic_energy": "P 100%", "motion": "stretches P–P"}, {"frequency_cm-1": 446, "symmetry": "A", "relative_intensity": null, "raman_active": true, "kinetic_energy": "P 100%", "motion": "stretches P–P"}, {"frequency_cm-1": 447, "symmetry": "T", "relative_intensity": 6, "raman_active": true, "kinetic_energy": "P 100%", "motion": "stretches P–P antisymmetrically"}, {"frequency_cm-1": 448, "symmetry": "E", "relative_intensity": null, "raman_active": true, "kinetic_energy": "P 100%", "motion": "stretches P–P antisymmetrically"}, {"frequency_cm-1": 448, "symmetry": "T", "relative_intensity": 25, "raman_active": true, "kinetic_energy": "P 100%", "motion": "stretches P–P antisymmetrically"}, {"frequency_cm-1": 451, "symmetry": "T", "relative_intensity": 21, "raman_active": true, "kinetic_energy": "P 100%", "motion": "stretches P–P"}, {"frequency_cm-1": 461, "symmetry": "E", "relative_intensity": null, "raman_active": true, "kinetic_energy": "P 100%", "motion": "stretches P–P"}, {"frequency_cm-1": 462, "symmetry": "T", "relative_intensity": 14, "raman_active": true, "kinetic_energy": "P 100%", "motion": "stretches P–P"}, {"frequency_cm-1": 465, "symmetry": "T", "relative_intensity": 7, "raman_active": true, "kinetic_energy": "P 100%", "motion": "stretches P–P"}]}, "structure": {"cell": {"a": 9.95}, "sites": [["Sr", "4a", 0.0982, 0.0982, 0.0982], ["Sr", "4a", 0.8454, 0.8454, 0.8454], ["P", "4a", 0.2796, 0.2796, 0.2796], ["P", "12b", 0.0294, 0.6433, 0.0424], ["P", "12b", 0.0363, 0.6431, 0.6894], ["I", "4a", 0.6508, 0.6508, 0.6508]], "relaxed_in": "r²SCAN+rVV10", "starting_structure": "a calculated one from the Materials Project"}, "ground_state": {"method": "r²SCAN+rVV10", "program": "dft", "energy_above_hull_meV_per_atom": 0, "magnetic_order": "none"}, "notes_on_the_results": {"notes": ["The second strongest line, at 133 cm⁻¹, is 85% as strong as the strongest, so a small error could make them change places.", "The Born charges, as means over directions and each element's atoms, are 2.75 for Sr, −0.55 for P and −1.64 for I. A line's dipole needn't follow from the mean Born charges, since their principal values run from 1.20 to 3.53 for Sr and from −1.28 to 0.36 for P. A flat surface's strongest phonon polariton, at which the permittivity is −1, lies at 148 cm⁻¹.", "The remaining notes are on the crystal's structure and ground state.", "Learned potentials relaxed some other structures of this formula and put them higher, and DFT didn't calculate them, so one may still be lower."]}, "run_times": {"this_property": ["r²SCAN+rVV10 finite-difference Γ-point phonons with their ground state (40 atoms, 3×3×3 k-mesh): 5.6 min on 16 vCPUs (Intel Xeon).", "r²SCAN DFPT permittivity and Born charges with their ground state (40 atoms, 3×3×3 k-mesh, further k-points of its own for the field's response): 63 s on 16 vCPUs (Intel Xeon).", "Together these used 1.8 vCPU-hours."]}}